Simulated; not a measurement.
{"formula": "CrMn5Fe2", "space_group": "I4/mmm", "property": "relaxed structure and formation energy", "method": {"name": "r²SCAN", "program": "dft", "known_error": "On magnetic metals in our tests, it missed measured formation enthalpies by 0.08 eV per atom and volumes by 2% on average. Its competing phases and elements may have used any of our builds. Put on one zero, their energies agreed within 0.13 meV per atom in nine of ten, but about one magnetic run in fifty ended in another state."}, "notes": ["The hull is built from a list of measured and predicted phases of these elements, in the same method. Most of those were relaxed by a learned potential and then loosely by DFT, which in a few left the potential's cell as it was.", "In our tests the cohesive energies of 22 transition metals missed by 0.4 eV per atom on average, and a compound carries its elements' errors in proportion.", "The states at the Fermi level are averaged over about 0.1 eV.", "A label such as Mn1 counts that element's sites, in the structure's order.", "Our list of phases has no other structure of this formula, so none was compared.", "r²SCAN puts the magnetic metals Cr, Fe and Co too low in energy beside many of their compounds, so one that has been made can seem unstable, most of all where that element is among its competing phases. In our tests, the formation energies of CoSb, Co₂P, Zr₂Co, HfCo₂, FeGe, FeSi and Cr₃Si lay about 0.1 to 0.2 eV per atom above measured ones, but those of Pt's alloys with Cr or Fe (CrPt₃, FePt, FePt₃ and Fe₃Pt) lay about as far below.", "r²SCAN can give a metal moments that are too large, or that the real one lacks, and can choose the wrong order.", "r²SCAN's large moments on Mn made several metals' volumes over 5% too large in our tests."], "values": {"formation_energy_eV_per_atom": 0.039, "energy_above_hull_meV_per_atom": 39, "cohesive_energy_eV_per_atom": 3.58, "band_gap_eV": 0.0, "states_at_fermi_level_per_eV_per_atom": 0.36, "unenhanced_sommerfeld_coefficient_mJ_per_K2_per_mol_of_atoms": 0.86, "density_g_per_cm3": 6.88, "volume_Å3_per_atom": 13.23, "magnetic_order": "ferrimagnetic", "kind_of_order_is_decided_in_this_method": true, "net_moment_μB_per_formula_unit": 10.82, "dimensions_of_bonding": 3, "is_polar": false, "nearest_neighbours_Å": {"Cr–Mn": 2.62, "Mn–Fe": 2.62, "Mn–Mn": 2.62}, "neighbours": {"Cr": "8 Mn at 2.62 Å and 4 Fe at 2.75 Å [cuboctahedron]", "Mn1": "8 Mn at 2.62 Å and 4 Fe at 2.75 Å [cuboctahedron]", "Mn2": "2 Cr at 2.62 Å, 6 Mn (2 at 2.62 and 4 at 2.75 Å) and 4 Fe at 2.62 Å [cuboctahedron]", "Fe": "10 Mn (8 at 2.62 and 2 at 2.75 Å) and 2 Cr at 2.75 Å [cuboctahedron]"}, "shortest_distances_of_other_pairs_Å": {"Fe–Fe": 3.5}, "lowest_mixture_of_other_formulas": [{"formula": "Mn", "share_of_atoms": 0.625}, {"formula": "Fe", "share_of_atoms": 0.25}, {"formula": "Cr", "share_of_atoms": 0.125}], "energy_above_that_mixture_meV_per_atom": 39}, "structure": {"cell": {"a": 5.502, "c": 6.993}, "sites": [["Cr", "2a", 0, 0, 0], ["Mn", "2b", 0, 0, 0.5], ["Mn", "8f", 0.25, 0.25, 0.25], ["Fe", "4c", 0, 0.5, 0]], "relaxed_in": "r²SCAN", "before_relaxation": {"source": "a calculated one from the Alexandria database", "space_group": "I4/mmm", "cell": {"a": 5.483, "c": 6.132}, "sites": [["Cr", "2a", 0, 0, 0], ["Mn", "2b", 0, 0, 0.5], ["Mn", "8f", 0.25, 0.25, 0.25], ["Fe", "4c", 0, 0.5, 0]]}}, "notes_on_the_results": {"notes": ["DFT reaches this structure both by itself and after a learned potential has taken the relaxation's first steps. No distortion of lower symmetry was looked for, except any that an order of spins or orbitals brings, so the crystal may be unstable against one.", "The formation energy is relative to antiferromagnetic bcc Cr, antiferromagnetic δ-Mn (lower in r²SCAN than its usual form) and ferromagnetic bcc Fe."]}, "run_times": {"relaxation_and_ground_state": ["The learned potential PET-OMat, first guess at the structure, which DFT may not use (8 atoms): 10 s on 4 vCPUs (AMD EPYC).", "r²SCAN single point, 7 runs (8 atoms, spin-polarised): from 34 s to 3.1 min (both of those: 7×7×7 k-mesh, light settings) on 4 vCPUs (AMD EPYC), summing to 12 min.", "r²SCAN single point (8 atoms, 7×7×7 k-mesh, spin-polarised, light settings): 2.4 min on 16 vCPUs (AMD EPYC).", "r²SCAN relaxation, 12 runs (spin-polarised): from 10 s (8 atoms, 7×7×7 k-mesh, 4 steps) to 2.3 min (16 atoms, 192 k-points, 19 steps) on 16 vCPUs (AMD EPYC), summing to 5.5 min.", "r²SCAN relaxation (8 atoms, 192 k-points, spin-polarised, 5 steps): 23 s on 4 vCPUs (AMD EPYC).", "r²SCAN single point, 103 runs (spin-polarised): from 9 s (8 atoms, 7×7×7 k-mesh, light settings) to 43 s (16 atoms, 144 k-points, light settings) on 4 vCPUs (AMD EPYC), summing to 35 min.", "r²SCAN single point, 13 runs (spin-polarised): from 9 s (16 atoms, 150 k-points, light settings) to 25 s (8 atoms, 810 k-points) on 16 vCPUs (AMD EPYC), summing to 3.0 min.", "r²SCAN single point, with its SCF unconverged (8 atoms, 7×7×7 k-mesh, spin-polarised, light settings): 4.0 min on 4 vCPUs (AMD EPYC).", "r²SCAN single point with band energies (8 atoms, 10×10×10 k-mesh, bands at 194 k-points, spin-polarised): 23 s on 16 vCPUs (AMD EPYC).", "Together these used 6.4 vCPU-hours."]}}